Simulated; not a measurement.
{"formula": "Sc4ZrCu5", "space_group": "P4/mmm", "property": "relaxed structure and formation energy", "method": {"name": "r²SCAN", "program": "dft", "known_error": "On alloys and other crystals with few anions or none in our tests, it missed measured formation enthalpies by 0.05 eV per atom and volumes by 1.5% on average. Its competing phases and elements may have used any of our builds. Put on one zero, their energies agreed within 0.13 meV per atom in nine of ten, but about one magnetic run in fifty ended in another state."}, "notes": ["A learned potential took the relaxation's first steps, and DFT finished it. No distortion of lower symmetry was looked for, except any that an order of spins or orbitals brings, so the crystal may be unstable against one.", "The hull is built from a list of measured and predicted phases of these elements, in the same method. Most of those were relaxed by a learned potential and then loosely by DFT, which in a few left the potential's cell as it was.", "In our tests the cohesive energies of 22 transition metals missed by 0.4 eV per atom on average, and a compound carries its elements' errors in proportion.", "The states at the Fermi level are averaged over about 0.1 eV.", "A label such as Sc1 counts that element's sites, in the structure's order.", "The formation energy is relative to hcp Sc (ferromagnetic in r²SCAN, unlike the real metal; the moments lower that metal by about 40 meV per Sc atom), ω-Zr (lower in r²SCAN than its usual form) and fcc Cu.", "Our list of phases has no other structure of this formula, so none was compared.", "r²SCAN can give a metal moments that are too large, or that the real one lacks, and can choose the wrong order."], "caution": "Some of these results are doubtful; see the notes after them.", "structure": {"cell": {"a": 3.234, "c": 16.275}, "sites": [["Sc", "2g", 0, 0, 0.2018], ["Sc", "2g", 0, 0, 0.4005], ["Zr", "1a", 0, 0, 0], ["Cu", "1d", 0.5, 0.5, 0.5], ["Cu", "2h", 0.5, 0.5, 0.1035], ["Cu", "2h", 0.5, 0.5, 0.3008]], "relaxed_in": "r²SCAN", "before_relaxation": {"source": "a calculated one from the Alexandria database", "space_group": "P4/mmm", "cell": {"a": 3.23, "c": 16.613}, "sites": [["Sc", "2g", 0, 0, 0.2023], ["Sc", "2g", 0, 0, 0.4005], ["Zr", "1a", 0, 0, 0], ["Cu", "1d", 0.5, 0.5, 0.5], ["Cu", "2h", 0.5, 0.5, 0.1036], ["Cu", "2h", 0.5, 0.5, 0.3012]]}}, "values": {"formation_energy_eV_per_atom": -0.235, "energy_above_hull_meV_per_atom": 13, "cohesive_energy_eV_per_atom": 4.36, "band_gap_eV": 0.0, "states_at_fermi_level_per_eV_per_atom": 0.64, "unenhanced_sommerfeld_coefficient_mJ_per_K2_per_mol_of_atoms": 1.52, "density_g_per_cm3": 5.75, "volume_Å3_per_atom": 17.02, "magnetic_order": "antiferromagnetic", "kind_of_order_is_decided_in_this_method": false, "net_moment_μB_per_formula_unit": 0.0, "dimensions_of_bonding": 3, "is_polar": false, "nearest_neighbours_Å": {"Sc–Cu": 2.79, "Zr–Cu": 2.84}, "neighbours": {"Sc1": "8 Cu (4 at 2.79 and 4 at 2.80 Å), 5 Sc at 3.23 Å and 1 Zr at 3.28 Å", "Sc2": "8 Cu at 2.80 Å and 6 Sc (5 at 3.23 and 1 at 3.24 Å)", "Zr": "8 Cu at 2.84 Å, 4 Zr at 3.23 Å and 2 Sc at 3.28 Å", "Cu1": "8 Sc at 2.80 Å and 6 Cu (4 at 3.23 and 2 at 3.24 Å)", "Cu2": "4 Sc at 2.79 Å, 4 Zr at 2.84 Å and 5 Cu (1 at 3.21 and 4 at 3.23 Å)", "Cu3": "8 Sc at 2.80 Å and 6 Cu (1 at 3.21, 4 at 3.23 and 1 at 3.24 Å)"}, "lowest_mixture_of_other_formulas": [{"formula": "ScCu", "space_group": "Pm-3m", "share_of_atoms": 0.8, "formation_energy_eV_per_atom": -0.27, "structure_is_from": "the Materials Project"}, {"formula": "Zr7Cu10", "space_group": "Cmce", "share_of_atoms": 0.131, "formation_energy_eV_per_atom": -0.183, "structure_is_from": "the Materials Project"}, {"formula": "Zr2Cu", "space_group": "I4/mmm", "share_of_atoms": 0.069, "formation_energy_eV_per_atom": -0.128, "structure_is_from": "the Materials Project"}], "energy_above_that_mixture_meV_per_atom": 13}, "notes_on_the_results": {"notes": ["The relaxed crystal is itself among the listed phases, one from Alexandria.", "The magnetic order is undecided, since the lowest states are too close to rank with confidence."]}, "run_times": {"relaxation_and_ground_state": ["The learned potential PET-MAD, first guess at the structure, which DFT may not use (10 atoms): 13 s on 4 vCPUs (AMD EPYC).", "r²SCAN single point, 4 runs (10 atoms): from 11 s (50 k-points, spin-polarised) to 43 s (484 k-points, spin-polarised) on 4 vCPUs (AMD EPYC), summing to 86 s.", "r²SCAN single point, 5 runs (spin-polarised): from 14 s (20 atoms, 128 k-points, light settings) to 45 s (40 atoms, 64 k-points, light settings) on 16 vCPUs (AMD EPYC), summing to 2.1 min.", "r²SCAN relaxation, 3 runs (spin-polarised, 4 steps): from 15 s (10 atoms, 256 k-points) to 63 s (20 atoms, 242 k-points) on 16 vCPUs (AMD EPYC), summing to 1.7 min.", "r²SCAN single point, 2 runs (20 atoms, 128 k-points, spin-polarised, light settings): 33 to 38 s each on 16 vCPUs (AMD EPYC).", "r²SCAN single point with band energies (20 atoms, 242 k-points, bands at 113 k-points, spin-polarised): 60 s on 16 vCPUs (AMD EPYC).", "Together these used 1.7 vCPU-hours."]}}